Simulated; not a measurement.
{"formula": "Na2Se2O7", "space_group": "P-1", "property": "large polarons", "method": {"name": "r²SCAN, by Fröhlich's model and Feynman's solution of it, from the band masses, the Born charges and the vibrations at Γ", "program": "dft", "known_error": "In our tests on six simple semiconductors and halides, the electrons' coupling lay within 20% of the value that follows from measurements in five (listed by Devreese, arXiv:cond-mat/0004497) and was half of it in CuCl (whose measured phonon we took from memory), and holes, edges of d or f bands and compounds of Pb, Bi or Po weren't tested."}, "notes": ["Spin–orbit coupling is left out. Where an edge is made of the levels of Se, other than s levels, it can change that carrier's mass severalfold, and the other values change with the mass.", "Masses are in electron masses, at the polar phonons' energy from each band edge, and α is the Fröhlich coupling. The model leaves out short-range forces, which can trap a carrier whatever its α.", "Here k is in the reciprocal vectors of the cell that is given.", "The remaining notes are on the crystal's structure and ground state.", "The gap in r²SCAN is typically 20 to 30% too narrow, by our tests."], "caution": "Some of these results are doubtful; see the notes after them.", "structure": {"cell": {"a": 6.974, "b": 6.96, "c": 7.053, "alpha": 82.28, "beta": 65.88, "gamma": 81.57}, "sites": [["Na", "2i", 0.2305, 0.3517, 0.3974], ["Na", "2i", 0.2449, 0.9293, 0.7653], ["Se", "2i", 0.2516, 0.8615, 0.2802], ["Se", "2i", 0.3058, 0.4033, 0.8627], ["O", "2i", 0.1468, 0.4239, 0.1019], ["O", "2i", 0.1329, 0.6904, 0.4489], ["O", "2i", 0.132, 0.9701, 0.1352], ["O", "2i", 0.2452, 0.2727, 0.7267], ["O", "2i", 0.3337, 0.0085, 0.3861], ["O", "2i", 0.4056, 0.6016, 0.7363], ["O", "2i", 0.4785, 0.7477, 0.0873]], "relaxed_in": "r²SCAN", "starting_structure": "a calculated one from the Materials Project"}, "values": {"electron_frohlich_coupling": 3.24, "electron_polaron_binding_meV": 150, "electron_polaron_mass_m_e": 1.3, "hole_frohlich_coupling": 10.5, "hole_polaron_binding_meV": null, "hole_polaron_mass_m_e": null, "mean_longitudinal_polar_phonon_meV": 44}, "ground_state": {"method": "r²SCAN", "program": "dft", "energy_above_hull_meV_per_atom": 0, "magnetic_order": "none"}, "notes_on_the_results": {"notes": ["ε∞ is 2.56 and ε₀ is 5.95, and 1/ε∞ − 1/ε₀, as a mean over directions, is 0.220. The longitudinal polar modes that screen most lie between 16 and 120 meV. One mean stands for them only roughly.", "Electrons, at Γ: the conductivity mass is 0.63, and α uses ⟨√m⟩² = 0.63. Summed over the polar modes, α is 3.24, and with a mean phonon of 44 meV the length √(ħ/2mω) is 11.7 Å. The polaron is bound by 150 meV, and its mass is 1.3.", "Holes, at the zone-boundary point k = (0, 0.5, 0.5): the conductivity mass is 6.2, and α uses ⟨√m⟩² = 6.7. Summed over the polar modes, α is 10.46, and with a mean phonon of 45 meV the length √(ħ/2mω) is 3.6 Å. The polaron is bound by 649 meV, and its mass is 1600. With the band's anisotropy, the coupling is taken to add to the polaron's mass as α = 11.73 would in a round band. By direction and band, the masses run from about 3.9 to 14 or more, so one mass stands for them only roughly. The polaron's binding and mass count as no value, since so strongly coupled a carrier may well trap itself and hop, which a large polaron's model doesn't describe.", "The remaining notes are on the crystal's structure and ground state.", "Learned potentials relaxed some other structures of this formula and put them higher, and DFT didn't calculate them, so one may still be lower."]}, "run_times": {"this_property": ["r²SCAN DFPT Γ-point phonons, permittivity and Born charges with their ground state (22 atoms, 36 k-points, further k-points of its own for the field's response): 51 s on 16 vCPUs (AMD EPYC).", "r²SCAN single point with band energies, 2 runs (22 atoms, 36 k-points, bands at 189 k-points): 17 to 21 s each on 16 vCPUs (AMD EPYC).", "Together these used 24 vCPU-minutes."]}}